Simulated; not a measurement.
{"formula": "Hg7InS6Cl5", "space_group": "P-1", "property": "relaxed structure and ground state", "method": {"name": "revPBE", "program": "dft", "in_general": "The crystal is relaxed with density functional theory in a plane-wave PAW code, using revPBE, a GGA functional, with spin. DFT starts from a learned potential's guess (PET-MAD or PET-OMat) where that lies near the starting structure, and from the starting structure too where the guess goes far. A few collinear magnetic orders are tried wherever a moment survives, and the relaxation keeps the starting symmetry unless such an order lowers it. All this is at 0 K, for perfectly ordered crystals, without zero-point energy, spin–orbit coupling, a Hubbard U or long-range dispersion forces."}, "values": {"volume_Å3_per_atom": 32.2, "density_g_per_cm3": 5.13, "formation_energy_eV_per_atom": -0.37, "band_gap_eV": 1.5, "least_direct_gap_eV": 1.5, "magnetic_order": "none"}, "structure": {"cell": {"a": 8.117, "b": 11.817, "c": 14.754, "alpha": 112.67, "beta": 110.01, "gamma": 86.14}, "sites": [["Hg", "1a", 0, 0, 0], ["Hg", "1h", 0.5, 0.5, 0.5], ["Hg", "2i", 0.0693, 0.3981, 0.6798], ["Hg", "2i", 0.2557, 0.4156, 0.9541], ["Hg", "2i", 0.2447, 0.0972, 0.5792], ["Hg", "2i", 0.3304, 0.7262, 0.9483], ["Hg", "2i", 0.3979, 0.9764, 0.2224], ["Hg", "2i", 0.3763, 0.4498, 0.2274], ["In", "2i", 0.1083, 0.8561, 0.6816], ["S", "2i", 0.0832, 0.5311, 0.8553], ["S", "2i", 0.1315, 0.2631, 0.5279], ["S", "2i", 0.1616, 0.8548, 0.0663], ["S", "2i", 0.3494, 0.5961, 0.3835], ["S", "2i", 0.3662, 0.2938, 0.0606], ["S", "2i", 0.3666, 0.9232, 0.6171], ["Cl", "2i", 0.0382, 0.9502, 0.3309], ["Cl", "2i", 0.1299, 0.1956, 0.2607], ["Cl", "2i", 0.2342, 0.6492, 0.6518], ["Cl", "2i", 0.3154, 0.9514, 0.8679], ["Cl", "2i", 0.5209, 0.3488, 0.8575]], "relaxed_in": "revPBE", "starting_structure": "a measured one from the Crystallography Open Database", "before_relaxation": {"space_group": "P-1", "cell": {"a": 7.374, "b": 10.452, "c": 13.752, "alpha": 109.41, "beta": 105.26, "gamma": 93.75}, "sites": [["Hg", "1a", 0, 0, 0], ["Hg", "1h", 0.5, 0.5, 0.5], ["Hg", "2i", 0.0148, 0.3855, 0.6596], ["Hg", "2i", 0.2109, 0.3607, 0.9411], ["Hg", "2i", 0.2867, 0.1203, 0.5649], ["Hg", "2i", 0.3077, 0.7033, 0.9374], ["Hg", "2i", 0.3717, 0.9579, 0.2282], ["Hg", "2i", 0.3756, 0.4559, 0.2281], ["In", "2i", 0.1152, 0.8596, 0.675], ["S", "2i", 0.0421, 0.4943, 0.851], ["S", "2i", 0.1317, 0.2855, 0.5098], ["S", "2i", 0.1322, 0.8337, 0.0635], ["S", "2i", 0.3645, 0.6214, 0.3912], ["S", "2i", 0.3704, 0.2683, 0.071], ["S", "2i", 0.3945, 0.9292, 0.6024], ["Cl", "2i", 0.0248, 0.9227, 0.3256], ["Cl", "2i", 0.1414, 0.2077, 0.2518], ["Cl", "2i", 0.2512, 0.6418, 0.6649], ["Cl", "2i", 0.3202, 0.9719, 0.8652], ["Cl", "2i", 0.4873, 0.3219, 0.8307]]}}, "measured": ["The calculation began from the structure of COD 4328966 (Liu et al., Inorganic Chemistry, 2012, doi:10.1021/ic202746y)."], "notes_on_the_results": {"notes": ["Relaxed Hg₇InS₆Cl₅: space group P-1, 38 atoms in the primitive cell, 32.20 Å³ per atom, 5.13 g/cm³", "Neighbours: Hg1, Hg2 and Hg7 have 2 S at 2.37 to 2.42 Å (173 to 180° apart). Hg3 has 3 S (1 at 2.39, 1 at 2.42 and 1 at 3.21 Å, the nearest two 166° apart) [HgS₃, flat, with angles of 86, 108 and 166°]. Hg4 and Hg5 have 2 S at 2.38 to 2.44 Å (167 to 175° apart) and 2 Cl at 2.88 to 3.25 Å [HgS₂Cl₂, with angles of 79 to 175°]. Hg6 has 3 S (1 at 2.50, 1 at 2.56 and 1 at 2.74 Å) and 1 Cl at 3.15 Å [HgS₃Cl, all to one side, with angles of 78 to 141°; 1 more Cl at 3.28 Å]. Hg8 has 2 S at 2.36 and 2.42 Å (173° apart) and 2 Cl at 3.35 and 3.43 Å [HgS₂Cl₂, with angles of 86 to 173°; 1 more S at 3.53 Å]. In has 4 Cl (2 at 2.52 and 2 at 2.55 Å) and 2 S at 2.85 and 2.87 Å. S1 has 3 Hg (1 at 2.41, 1 at 2.42 and 1 at 2.74 Å, the nearest two 101° apart). S2 and S6 have 2 Hg at 2.38 to 2.40 Å (100 to 101° apart) and 1 In at 2.85 to 2.87 Å. S3 and S5 have 3 Hg at 2.39 to 2.56 Å. S4 has 3 Hg (1 at 2.36, 1 at 2.37 and 1 at 3.21 Å, the nearest two 99° apart). Cl1 has 1 In at 2.55 Å and 2 Hg at 3.19 and 3.25 Å. Cl2, Cl3 and Cl4 have 1 In at 2.52 to 2.55 Å. Cl5 has 4 Hg at 2.88 to 3.35 Å. The shortest Hg–Hg distance is 3.61 Å.", "DFT ends in this structure from a learned potential's guess, which lay near the starting structure.", "Formation energy: −0.370 eV per atom, from fcc Hg (space group Fm-3m; revPBE puts this form 1 meV per atom lower than α-Hg), tetragonal In (space group I4/mmm), orthorhombic S₈ (space group Fddd) and Cl₂ molecules.", "Magnetism: no moments survive from a start with parallel spins.", "Band gap (revPBE): 1.50 eV, direct, at Γ."]}, "run_times": {"this_calculation": ["The learned potential PET-MAD, first guess at the structure, which DFT may not use (38 atoms): 15 s on 4 vCPUs (AMD EPYC).", "revPBE single point (38 atoms, 12 k-points, spin-polarised): 23 s on 16 vCPUs (AMD EPYC).", "revPBE relaxation, 3 runs (38 atoms): from 59 s (12 k-points, 2 steps) to 2.1 min (45 k-points, 2 steps) on 16 vCPUs (Intel Xeon), summing to 5.0 min.", "revPBE single point with band energies, 2 runs (38 atoms, 12 k-points): 23 s (bands at 7 k-points) and 1.9 min (bands at 76 k-points) on 16 vCPUs (Intel Xeon).", "Together these used 2.1 vCPU-hours."]}}